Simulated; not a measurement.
{"film": "ScSi", "face": "ScSi(010)", "precursor": "Sc(acac)3", "co_reactants": ["SiH3Cl"], "abbreviations": {"Hacac": "acetylacetone (enol), C5H8O2", "acac": "acetylacetonate, C5H7O2"}, "about": "A calculated cycle of thermal atomic layer deposition (ALD), in growth on one face of the film itself, so it says nothing of nucleation on another material. Its values are calculated, and use a measurement only where they say so. The precursor and the process may never have been tried, and volatility wasn't calculated. * marks an adsorbed species, (g) a gas and (s) a solid. Formulas show which atoms are joined, and no multiple bonds.", "caveat": "In rev-vdW-DF2's tests of this slab with Cl, CO and an adatom, a finer k-mesh than the energies' moved an energy of adsorption by up to 0.01 eV (0.6%), a wider cell (where the site was the same) by 0.007 eV (0.3%), and more held layers by 0.02 eV (1.1%), where the percentages are of those energies' mean size. Its low work function can bring the program's warning of density in the vacuum, but 7.5 Å more vacuum moved the energies of HN(CH₃)₂, CH₃ and Br by at most 0.001 eV (0.1% of their binding).", "series": ["Thermal ALD on ScSi(010) with SiH3Cl, in which the metal's precursor changes", "Thermal ALD on ScSi(010) from Sc(acac)3, in which the co-reactant changes", "Thermal ALD from Sc(acac)3 and SiH3Cl, in which the film or its face changes"], "conditions": "Sc(acac)3 at 10 Pa for 2 s, then SiH3Cl at 100 Pa for 10 s, each followed by 5 s in vacuum.", "method": {"slab": "The slab was cut from the crystal at rev-vdW-DF2's lattice (a = 3.975, b = 9.870, c = 3.658 Å), and is 7.6 Å thick, with its lowest 50% of atoms held and Sc and Si outermost. In rev-vdW-DF2 it had the lowest surface energy of 26 endings of 9 low-index faces that aren't polar, each in its smallest cell, at chemical potentials midway between those of the film's equilibria with its two neighbouring solids.", "dft": "Plane-wave PAW DFT in our DFT code. Each adsorbed fragment and each step was calculated alone on a slab about 11 to 14 Å wide. Learned potentials proposed poses and paths, and rev-vdW-DF2 gave the structures and the adsorbates' harmonic vibrations. r²SCAN+rVV10, optB88-vdW and RPBE are single points on those. optB88-vdW is close kin to rev-vdW-DF2, so their agreement shows little. RPBE has no dispersion, and can leave a molecule unbound on those structures, which acts as a false barrier to its landing, so its kinetics means little for bulky precursors.", "network": "The steps were listed by rule: the loss of each ligand, the scissions of small fragments, chosen transfers of H and of ligands, and the ways to volatile products. A step outside that list may be faster. A metal complex or silane that any of our cycles doses is taken only in the pose in which it lands, even where a step makes it on the face. Some have a form that is lower by 0.2 to about 2 eV, so such a step can be far too slow. A larger ligand breaks down only by the one or two routes that a rough search with the learned potential PET-MAD found easiest, and takes H in one order. That choice matters: for one Ru precursor, adding other cycles' carbon fragments cut the growth 7 to 600 times, and the precursor's own deposition thousands of times.", "rates": "Harmonic transition-state theory, on the adsorbates' own modes less a saddle's lowest, with those under 50 cm⁻¹ raised to that, and ideal gases with their full entropy. There's no tunnelling, and equivalent paths count once. Diffusion and a molecule's landing in its adsorbed state are assumed to have no barrier. An atom joins or leaves a solid, with no barrier, as a bare adatom. On a flat face a lone one usually lies well above the solid, so the last ligand may leave more easily at a real step or island. A metal atom can also do so with one of the face's O, as at a kink, and in a further run with one halogen. Either can give etching, which may or may not be real. Where DFT's layers of a compound film's own elements, or of Al or Zn, gather into islands, atoms also pass straight between those and the solids, which can speed etching as well as growth, though a step's values are a lone adatom's. Other atoms first have to leave theirs.", "simulation": "Our own mean-field rate equations, with 15 sites a nm² and nothing fitted to measurements, ran from the clean face for up to 100 cycles. Residues can go on building up for thousands, so even a growth that isn't marked as still changing may later fall, or stop. By-products never return, one with a metal, Si or B but no C or H leaves no faster than its vapour pressure in that functional allows (where it isn't also a reactant, and the calculated solids and 100 Pa of O2 can make it up; RPBE's is often many powers of ten above the others', and can give false etching), and the face keeps its structure. In a cycle, residues stay on top and block the face, and a solid that their chemical potentials favour is only noted. The precursor was also run by itself, on the steps that all its cycles on this face share, and once more with its metal's carbides, nitrides, oxides and phosphides free to grow and one atomic layer of the film within reach. Any carbon of its own can also become graphite, with no barrier, in a third such run, and in no other. In those three its own O, and its N except on a nitride, are crowded as its other fragments are. No other solid has a surface of its own, so the model can miss the growth of an oxide that ends a real window. The cycles ended sooner only where they repeated exactly, or were very slow to integrate. Any others are marked as still changing if their deposit varied by over 5% plus 0.005 atoms a nm² in the last 30, unless they swing. A swing's mean can depend on the time steps. The metal and each calculated compound of the film's two elements can grow, with no barrier to nucleation or to mixing, though a bare metal atom reaches a compound only through its pure solid, and one atomic layer of the earlier film can react in each cycle, or in the whole of a reactant's run by itself. Many windows rest on that depth. Si or B that nothing takes up stays adsorbed, so its dose limits itself by assumption. Bare foreign adatoms that are under 1e-20 a site name no solid, unless the face also holds islands of them, or bare carbon chains.", "crowding": "A fragment's binding weakens as in DFT's layers of it, or of one with the same two or more atoms other than H, and steeply beyond the densest, which a small cell can make too sharp for a large ligand. Any other, and NH3, is raised by the layer's spreading pressure times its van der Waals footprint, and if it's volatile by at most its binding. Any attraction in DFT's layers is left out, unless single atoms gather into islands. A gas with a calculated vapour pressure counts as volatile above 1e-4 Pa, a sharp switch that can itself start or stop the growth. Only this cycle's own layers lend their curves, so another cycle on this face may crowd the same fragment differently. A molecule that may lie on top of the layer takes almost no room, so one that evaporates slowly can pile up past a layer. A metal complex's saddle is raised as its reactants are, and any other by the mean of its two sides. There are no hydrogen bonds between unlike species, so NH3 and H2O are hindered too much. In 5678 of our rev-vdW-DF2 calculations of a fragment or a saddle in a layer of another, made after this rule was chosen, the mean rise was 0.52 eV, and 0.80 eV by this rule, whose mean error was 0.50 eV (77% of the rises' mean size). 40% of those layers were of O, CO, Cl or F, and 75% on pure metals. A full layer can jam, since a step's products need their whole size in it, which can give a false lack of growth. Growth can be very sensitive to those sizes: making one residue 7% smaller cut one cycle's a hundredfold, and giving fragments that differ only in H their own sizes, in place of one, moved some onsets by over 200 K, in several functionals alike. The model also assumes that H crowds only H, that bare metal atoms crowd only each other, that a co-reactant's own O, N, halogen, Si, B, Al or Zn species crowd only each other (but for O beside a halide or oxide precursor), and that all the rest crowd each other. In DFT's layers those groups do crowd each other. The assumption stands in for a real layer's defects and for reactions on top of it, so the groups' amounts can add up to more than a real face holds. One further run has a single group. Where a layer was calculated in two cells, and its lone fragment binds more strongly in the wider one than in the narrower, that gain is left out, as is any smaller repulsion."}, "checks_against_measurements": ["This model missed our pass mark against published processes (70% of each outcome right, and temperatures within 50 K, better than guessing their median and 75% in order). So did an earlier version, whose cases guided its changes. It ran at its own doses, on flat faces, and is fitted to no case, but wasn't built blind to any. Growth counted, self-limited or not, at any temperature that the paper tried, unless one foreign solid stayed favoured. The figures are rev-vdW-DF2's. Its new cases are too few for a pass. Of 6 processes that grew the metal, it grew it in 3, but all of those are just old cases with one more dose. In 6 that grew an oxide or a nitride, it grew no metal, but nothing else either. For 7 precursors, its temperatures of decomposition were a mean 219 K from the published ones (42% of the absolute temperature; +162 K with its sign), or 120 K (23%; +40 K) if their carbon can become graphite, against 85 K for guessing their median. Many of the published ones are only upper bounds, and one is disputed. On the old cases, which are no test of the changes, it grew the metal in 19 of the 24 that did (RPBE in 4, and rev-vdW-DF2 in 2 if every adsorbate crowds every other), and wrongly in 3 of the 11 that didn't. It was off by 78 K (16%; +58 K) in 18 lowest reported temperatures of growth, against 47 K for guessing, and by 267 K (50%; +255 K) in 8 of decomposition, or 126 K (24%; +37 K) with graphite, against 86 K. Temperatures outside 50 to 650 °C count as those ends, and without graphite 9 of the 15 precursors didn't decompose below 650 °C. Most of the processes that grew the metal burn the ligands of Ru, Rh or Ir, and none confirms the model's growth from a chloride, or of a silicide or an aluminide.", "The model also missed our pass mark on published processes for Co, Cu, Ni, Pt, W and four nitrides, with no silicide or aluminide among them. They were listed beforehand, but the model was then changed after runs on closely related cycles, and a few weren't calculated. In rev-vdW-DF2 it grew the metal in 13 of 15 that did (7 if every adsorbate crowds every other, and 4 in RPBE), though two of those were only a Cu precursor's own decomposition. The count stayed at 13 until more of nitrogen's steps were added, which made it 14, but that came after these results had been seen, so the gain is no test. It grew the metal in just 2 of 12 more that had been set aside as poorer tests. It grew a conducting nitride in 2 of 10 that did, and only from 450 °C. Of 28 that gave an oxide, another nitride or nothing, it wrongly grew the conductor in 11 (4 with that crowding), and nothing in 14. With O₂ or O₃ as the only co-reactant, all 12 processes of Co, Cu, Ni and W really gave oxides, but it gave the metal in 7. It was off by a mean 122 K (23% of the absolute temperature; +89 K with its sign) in 11 lowest reported temperatures of growth, most of all on the nitrides, against 79 K for guessing their median. In 11 temperatures of decomposition, many only bounds and none on Cu or Ni, it was off by 264 K (51%; +264 K), or 135 K (26%; +84 K) with graphite, against 66 K. Those figures count as 650 °C the 2 that didn't grow below that, and the 7 that didn't decompose (1 with graphite).", "Against the tabulated enthalpies of 26 whole reactions of 12 precursors (halides, carbonyls and RuO₄), for each molecule of precursor, the mean absolute error was 1.57 eV (47% of the mean size) in rev-vdW-DF2, 1.59 (47%) in r²SCAN+rVV10, 1.94 (57%) in optB88-vdW and 1.76 (52%) in RPBE. Every one was too far uphill in every method, so the methods' spread doesn't show this error. VASP repeated three of them in all but RPBE, and was a further 0.05 to 0.36 eV uphill (2% to 13% of the error). In rev-vdW-DF2, 93 differences between them of over 0.3 eV (5.1 on average) were 15% off, and 95% had the right sign. So rev-vdW-DF2 missed our pass mark (0.5 eV and 15%). For 3 that burn two precursors' ligands, the mean absolute error was 5.53 eV (8.9% of the mean size) in rev-vdW-DF2, 4.46 (7.1%) in r²SCAN+rVV10, 5.67 (9.1%) in optB88-vdW and 4.88 (7.8%) in RPBE. So rev-vdW-DF2 missed our pass mark (the same).", "Against 15 barriers of small molecules on Ru, Rh, Ir and NiAl, derived from measurements (three are those of functionals that match molecular beams, one of them RPBE), the mean absolute error was 0.41 eV (46% of the mean size) in rev-vdW-DF2, 0.50 (55%) in r²SCAN+rVV10, 0.35 (39%) in optB88-vdW and 0.16 (18%) in RPBE. On average rev-vdW-DF2 put the 7 from the gas 0.56 eV (77%) too low, the 5 splittings on the surface 0.29 eV (31%) too low and the 3 recombinations 0.28 eV (22%) too high. In rev-vdW-DF2, 29 differences between them of over 0.2 eV (0.87 on average) were 58% off, and 86% had the right sign. So rev-vdW-DF2 missed our pass mark (0.2 eV and 25%, with differences under 50% off and 85% right in sign). RPBE met it. Trends between faces are barely tested. No measured case had a halogen, a precursor or a large ligand, or was on Mo or a silicide.", "Against 9 binding energies of H, O and small molecules on Ru, Rh and Ir, derived from measurements, the mean absolute error was 0.33 eV (29% of the mean size) in rev-vdW-DF2, 0.49 (43%) in r²SCAN+rVV10, 0.33 (29%) in optB88-vdW and 0.29 (25%) in RPBE. In rev-vdW-DF2, all of them were too strong. RPBE's error is mostly that of NH₃ and two alkanes, which it binds too weakly or not at all. In rev-vdW-DF2, 7 differences between them of over 0.2 eV (0.61 on average) were 25% off, and 100% had the right sign. So rev-vdW-DF2 missed our pass mark (0.2 eV and 25%, with differences under 50% off and 85% right in sign). Trends between faces are barely tested. No measured case had a halogen, a precursor or a large ligand, or was on Mo or a compound."], "this_network": {"fragments": 105, "steps": {"with a saddle": 127, "with no saddle on their lowest proposed path": 6, "with an estimated top": 8, "dropped, since a fragment of theirs falls apart by itself": 4, "left out for want of a value": 3}, "layers": 16, "left_out": ["H2O* + Cl* → HCl* + OH*", "SiCl* + H* → HCl* + Si*", "SiHCl* → SiCl* + H*"]}, "how_steps_are_given": "Each functional's list is the reaction energy and the barrier (electronic, in eV), and log10 of the rate constant per second at 200, 300 and 400 °C. All are for the bare face, and count from reactants that lie apart, so crowding changes them. A rate is the constant times each reactant's coverage, and a landing's is for one site at its dose's pressure. The bonds and the prefactor are rev-vdW-DF2's, and the prefactor goes with the electronic barrier at 300 °C. The lists of fastest steps rank only scissions, chosen transfers and desorption, and not additions or most other reverse steps, which may be faster.", "cycle": {"simulation": "rev-vdW-DF2's at 400 °C", "outcome": "no growth of ScSi, with solid SiC favoured", "route": "A closed route for one unit of film, which doesn't run at any useful rate. It's pieced together from the commonest steps in any of that simulation's cycles, with a preference for taking up a co-reactant and for ordinary by-products.", "net": {"reaction": "Sc(acac)3(g) + SiH3Cl(g) → ScSi(s) + 9/4 CH3C(O)CHCCH2(g) + 15/4 CO(g) + 19/4 H2(g) + HCl(g)", "electronic energy, and free energy at 200, 300 and 400 °C with each gas at 1 bar, in eV": {"rev-vdW-DF2": [15.43, 7.2, 5.76, 4.31], "r²SCAN+rVV10": [16.73, 8.51, 7.06, 5.62], "optB88-vdW": [15.49, 7.26, 5.82, 4.37], "RPBE": [13.67, 5.45, 4.01, 2.56]}, "agreement": "The functionals agree on the sign at 300 °C, where they differ by up to 3.05 eV, or 54% of its mean size.", "by_other_methods": {"about": "Enthalpy at 298 K, partly from measurement. The gases and the solid's free atoms are in each method, in Gaussians, with rev-vdW-DF2's vibrations. The atoms condense by their elements' measured enthalpies of sublimation (CRC Handbook, 2000), and a compound forms from its elements in rev-vdW-DF2. It has no spin–orbit coupling, whose lowering of a heavy atom would put deposition further downhill. No rate or simulation uses it. Against the tabulated enthalpies of 12 reductions of gaseous halides and oxides by H₂, the mean absolute error was 0.46 eV (20% of the mean size) in ωB97M-V, 0.55 (23%) in ωB97M(2) and 0.35 (15%) in CCSD(T). So ωB97M-V missed our pass mark (0.5 eV and 15%). On the 26 reactions by which the slabs' methods were checked, the mean absolute error was 0.72 eV (21% of the mean size) in ωB97M-V, 0.85 (25%) in ωB97M(2) and 0.32 (9.4%) in CCSD(T). On the 3 that burn ligands, the mean absolute error was 1.68 eV (2.7% of the mean size) in ωB97M-V, 1.68 (2.7%) in ωB97M(2) and 0.32 (2.1%) in CCSD(T) (on the 1 that gave a value). No scored case had Rh or Ir.", "enthalpy_at_25_°C_eV": {"ωB97M-V": 13.57, "ωB97M(2)": 13.58}}}, "doses": [{"dose": "Sc(acac)3", "sum": "Sc(acac)3(g) + Si* → ScSi(s) + 3 CH2C(O)CHC(CH2)O* + 3 H2(g)", "steps": [{"step": "Sc(acac)3(g) → Sc(acac)3*", "rev-vdW-DF2": [-5.42, 0.0, 3.6, 3.6, 3.6], "r²SCAN+rVV10": [-5.61, 0.0, 3.6, 3.6, 3.6], "optB88-vdW": [-5.84, 0.0, 3.6, 3.6, 3.6], "RPBE": [-2.2, 0.0, 3.6, 3.6, 3.6]}, {"step": "Sc(acac)3* → Sc(CH3C(O)CHC(CH2)O)(acac)2* + H*", "rev-vdW-DF2": [-0.34, 0.74, 6.8, 7.9, 8.8], "r²SCAN+rVV10": [-0.44, 0.74, 6.8, 7.9, 8.8], "optB88-vdW": [-0.41, 0.76, 6.6, 7.7, 8.6], "RPBE": [-0.27, 0.88, 5.3, 6.7, 7.7], "bonds_at_the_saddle": "C–H 1.70 Å", "log10_prefactor": 14.5}, {"step": "Sc(CH3C(O)CHC(CH2)O)(acac)2* → Sc(acac)2* + CH3C(O)CHC(CH2)O*", "rev-vdW-DF2": [-0.99, 0.8, 4.4, 5.9, 6.9], "r²SCAN+rVV10": [-0.99, 0.96, 2.7, 4.5, 5.7], "optB88-vdW": [-0.93, 0.83, 4.1, 5.6, 6.7], "RPBE": [-1.01, 0.62, 6.3, 7.4, 8.2], "bonds_at_the_saddle": "Sc–O 4.12 Å", "log10_prefactor": 12.9}, {"step": "Sc(acac)2* → Sc(CH3C(O)CHC(CH2)O)(acac)* + H*", "rev-vdW-DF2": [-0.4, 0.81, 5.7, 7.0, 7.9], "r²SCAN+rVV10": [-0.47, 0.87, 5.1, 6.5, 7.5], "optB88-vdW": [-0.43, 0.82, 5.7, 7.0, 7.9], "RPBE": [0.89, 4.8, 6.3, 7.3], "bonds_at_the_saddle": "C–H 1.70 Å", "log10_prefactor": 14.1}, {"step": "Sc(CH3C(O)CHC(CH2)O)(acac)* → Sc(acac)* + CH3C(O)CHC(CH2)O*", "note": "Its top isn't a converged saddle, but is held where a learned potential's was.", "rev-vdW-DF2": [1.77, 2.2, -10.4, -6.4, -3.6], "r²SCAN+rVV10": [1.78, 2.45, -13.1, -8.6, -5.5], "optB88-vdW": [1.82, 2.2, -10.4, -6.4, -3.6], "RPBE": [1.51, 2.55, -14.2, -9.5, -6.2], "log10_prefactor": 12.9}, {"step": "Sc(acac)* → Sc(CH3C(O)CHC(CH2)O)* + H*", "rev-vdW-DF2": [0.2, 0.8, 5.5, 6.7, 7.6], "r²SCAN+rVV10": [0.3, 0.91, 4.3, 5.7, 6.8], "optB88-vdW": [0.1, 0.81, 5.4, 6.6, 7.5], "RPBE": [0.79, 0.98, 3.5, 5.1, 6.2], "bonds_at_the_saddle": "C–H 1.58 Å", "log10_prefactor": 13.8}, {"step": "Sc(CH3C(O)CHC(CH2)O)* → Sc* + CH3C(O)CHC(CH2)O*", "rev-vdW-DF2": [1.56, 1.9, -7.1, -3.5, -0.9], "r²SCAN+rVV10": [1.59, 1.96, -7.7, -4.0, -1.3], "optB88-vdW": [1.55, 1.86, -6.7, -3.1, -0.6], "RPBE": [1.14, 1.51, -2.9, 0.0, 2.0], "bonds_at_the_saddle": "Sc–O 4.19 Å", "log10_prefactor": 13.3}, {"step": "CH3C(O)CHC(CH2)O* → CH2C(O)CHC(CH2)O* + H*", "times": "3", "rev-vdW-DF2": [-0.09, 0.77, 5.9, 7.0, 7.8], "r²SCAN+rVV10": [-0.08, 0.84, 5.1, 6.4, 7.3], "optB88-vdW": [-0.13, 0.8, 5.6, 6.8, 7.6], "RPBE": [0.09, 1.03, 3.2, 4.8, 5.9], "bonds_at_the_saddle": "C–H 1.70 Å", "log10_prefactor": 13.8}, {"step": "2 H* → H2*", "times": "3", "rev-vdW-DF2": [0.55, 1.13, 2.1, 4.2, 5.7], "r²SCAN+rVV10": [0.62, 1.21, 1.3, 3.5, 5.1], "optB88-vdW": [0.6, 1.19, 1.5, 3.7, 5.2], "RPBE": [0.55, 1.19, 1.5, 3.7, 5.2], "bonds_at_the_saddle": "H–H 1.36 Å", "log10_prefactor": 14.1}, {"step": "H2* → H2(g)", "times": "3", "rev-vdW-DF2": [0.22, 0.22, 11.9, 12.1, 12.3], "r²SCAN+rVV10": [0.24, 0.24, 11.7, 11.9, 12.1], "optB88-vdW": [0.22, 0.22, 11.8, 12.1, 12.2], "RPBE": [0.05, 0.05, 13.0, 13.1, 13.1], "log10_prefactor": 14.0}, {"step": "Sc* → Sc(s)", "reaction_energy_eV": {"rev-vdW-DF2": -1.38, "r²SCAN+rVV10": -1.45, "optB88-vdW": -1.35, "RPBE": -1.39}}, {"step": "Sc(s) + Si* → ScSi(s)", "reaction_energy_eV": {"rev-vdW-DF2": -1.31, "r²SCAN+rVV10": -1.31, "optB88-vdW": -1.24, "RPBE": -1.1}}]}, {"dose": "SiH3Cl", "sum": "3 CH2C(O)CHC(CH2)O* + SiH3Cl(g) → 9/4 CH3C(O)CHCCH2(g) + 15/4 CO(g) + 7/4 H2(g) + HCl(g) + Si*", "steps": [{"step": "CH2C(O)CHC(CH2)O* → CH2CCHC(CH2)O* + O*", "times": "3/4", "rev-vdW-DF2": [0.09, 1.64, -3.8, -0.9, 1.2], "r²SCAN+rVV10": [0.17, 1.86, -6.0, -2.8, -0.4], "optB88-vdW": [-0.01, 1.6, -3.2, -0.5, 1.5], "RPBE": [0.09, 1.86, -6.0, -2.7, -0.4], "bonds_at_the_saddle": "C–O 1.81 Å", "log10_prefactor": 13.6}, {"step": "CH2CCHC(CH2)O* → CH2C(O)CHCCH* + H*", "times": "3/4", "rev-vdW-DF2": [-0.01, 1.08, 2.5, 4.2, 5.5], "r²SCAN+rVV10": [0.04, 1.2, 1.1, 3.1, 4.5], "optB88-vdW": [0.06, 1.2, 1.1, 3.1, 4.5], "RPBE": [0.23, 1.35, -0.5, 1.8, 3.4], "bonds_at_the_saddle": "C–H 1.57 Å", "log10_prefactor": 13.7}, {"step": "CH2C(O)CHCCH* → CH2C(O)CHCC* + H*", "times": "3/4", "rev-vdW-DF2": [0.26, 1.1, 3.4, 5.2, 6.5], "r²SCAN+rVV10": [0.2, 1.13, 3.1, 5.0, 6.3], "optB88-vdW": [0.14, 1.01, 4.3, 5.9, 7.1], "RPBE": [0.19, 1.09, 3.5, 5.3, 6.5], "bonds_at_the_saddle": "C–H 1.78 Å", "log10_prefactor": 14.9}, {"step": "CH2C(O)CHCC* → CH2CCHCC* + O*", "times": "3/4", "rev-vdW-DF2": [0.0, 1.35, -0.5, 1.9, 3.6], "r²SCAN+rVV10": [0.09, 1.44, -1.4, 1.2, 3.0], "optB88-vdW": [-0.08, 1.39, -0.9, 1.6, 3.3], "RPBE": [-0.1, 1.56, -2.7, 0.1, 2.1], "bonds_at_the_saddle": "C–O 1.80 Å", "log10_prefactor": 13.8}, {"step": "CH2CCHCC* → CHCCHCC* + H*", "times": "3/4", "rev-vdW-DF2": [0.14, 1.05, 3.7, 5.4, 6.6], "r²SCAN+rVV10": [0.13, 1.13, 2.8, 4.6, 5.9], "optB88-vdW": [0.11, 1.0, 4.1, 5.7, 6.9], "RPBE": [0.18, 1.02, 4.0, 5.6, 6.8], "bonds_at_the_saddle": "C–H 1.74 Å", "log10_prefactor": 14.6}, {"step": "CHCCHCC* → CCCHCC* + H*", "times": "3/4", "rev-vdW-DF2": [0.07, 0.92, 4.6, 6.1, 7.2], "r²SCAN+rVV10": [0.06, 0.99, 3.8, 5.5, 6.6], "optB88-vdW": [0.01, 0.9, 4.8, 6.3, 7.3], "RPBE": [0.04, 0.96, 4.2, 5.7, 6.9], "bonds_at_the_saddle": "C–H 1.80 Å", "log10_prefactor": 14.2}, {"step": "CCCHCC* → CHCC* + C2*", "times": "3/4", "rev-vdW-DF2": [-0.17, 1.14, 1.6, 3.6, 5.1], "r²SCAN+rVV10": [-0.28, 1.15, 1.6, 3.6, 5.1], "optB88-vdW": [-0.17, 1.2, 1.0, 3.1, 4.6], "RPBE": [-0.07, 1.33, -0.4, 2.0, 3.7], "bonds_at_the_saddle": "C–C 1.84 Å", "log10_prefactor": 13.7}, {"step": "SiH3Cl(g) → SiH3Cl*", "rev-vdW-DF2": [-1.24, 0.0, 5.0, 5.0, 4.9], "r²SCAN+rVV10": [-1.3, 0.0, 5.0, 5.0, 4.9], "optB88-vdW": [-1.2, 0.0, 5.0, 5.0, 4.9], "RPBE": [-0.63, 0.0, 5.0, 5.0, 4.9]}, {"step": "CHCC* → C2* + CH*", "times": "3/4", "rev-vdW-DF2": [0.28, 1.37, -1.5, 1.0, 2.7], "r²SCAN+rVV10": [0.22, 1.41, -1.9, 0.6, 2.4], "optB88-vdW": [0.27, 1.41, -1.9, 0.6, 2.4], "RPBE": [0.32, 1.49, -2.7, -0.1, 1.8], "bonds_at_the_saddle": "C–C 2.10 Å", "log10_prefactor": 13.0}, {"step": "SiH3Cl* → SiH3* + Cl*, with no saddle by assumption", "note": "Many starts of SiH3Cl* fell apart as they relaxed on the learned potential PET-MAD, so the simulation lets it split and rejoin with no saddle, beside any path that has one. DFT didn't test that.", "reaction_energy_eV": {"rev-vdW-DF2": -1.53, "r²SCAN+rVV10": -1.62, "optB88-vdW": -1.69, "RPBE": -1.59}}, {"step": "C2* → 2 C*", "times": "3/2", "rev-vdW-DF2": [1.3, 2.56, -14.0, -9.3, -6.0], "r²SCAN+rVV10": [1.4, 2.66, -15.1, -10.2, -6.8], "optB88-vdW": [1.31, 2.5, -13.4, -8.8, -5.6], "RPBE": [1.6, 2.55, -13.9, -9.2, -5.9], "bonds_at_the_saddle": "C–C 2.31 Å", "log10_prefactor": 13.2}, {"step": "SiH3* → SiH2* + H*", "rev-vdW-DF2": [-0.17, 0.23, 10.7, 10.9, 11.1], "r²SCAN+rVV10": [-0.18, 0.24, 10.5, 10.8, 11.0], "optB88-vdW": [-0.1, 0.31, 9.8, 10.2, 10.5], "RPBE": [-0.03, 0.41, 8.7, 9.3, 9.7], "bonds_at_the_saddle": "Si–H 1.97 Å", "log10_prefactor": 12.9}, {"step": "SiH2* → SiH* + H*", "rev-vdW-DF2": [-0.46, 0.2, 11.2, 11.6, 11.8], "r²SCAN+rVV10": [-0.52, 0.22, 11.0, 11.4, 11.7], "optB88-vdW": [-0.5, 0.22, 11.1, 11.5, 11.7], "RPBE": [-0.5, 0.22, 11.0, 11.4, 11.7], "bonds_at_the_saddle": "Si–H 2.05 Å", "log10_prefactor": 13.3}, {"step": "SiH* → Si* + H*", "rev-vdW-DF2": [-0.17, 0.4, 9.0, 9.7, 10.2], "r²SCAN+rVV10": [-0.24, 0.42, 8.8, 9.5, 10.1], "optB88-vdW": [-0.21, 0.41, 8.9, 9.6, 10.1], "RPBE": [-0.25, 0.41, 8.9, 9.6, 10.2], "bonds_at_the_saddle": "Si–H 2.40 Å", "log10_prefactor": 13.2}, {"step": "CH* → C* + H*", "times": "3/4", "rev-vdW-DF2": [0.51, 1.23, 0.9, 3.0, 4.5], "r²SCAN+rVV10": [0.59, 1.33, -0.1, 2.2, 3.8], "optB88-vdW": [0.5, 1.21, 1.2, 3.2, 4.7], "RPBE": [0.7, 1.29, 0.3, 2.5, 4.1], "bonds_at_the_saddle": "C–H 1.84 Å", "log10_prefactor": 13.8}, {"step": "CH2C(O)CHC(CH2)O* + H* → CH3C(O)CHC(CH2)O*", "times": "9/4", "rev-vdW-DF2": [0.09, 0.86, 4.1, 5.6, 6.8], "r²SCAN+rVV10": [0.08, 0.93, 3.3, 5.0, 6.2], "optB88-vdW": [0.13, 0.93, 3.3, 5.0, 6.2], "RPBE": [-0.09, 0.94, 3.2, 4.9, 6.2], "bonds_at_the_saddle": "C–H 1.70 Å", "log10_prefactor": 13.2}, {"step": "CH3C(O)CHC(CH2)O* → CH3C(O)CHCCH2* + O*", "times": "9/4", "rev-vdW-DF2": [-0.09, 1.23, 0.2, 2.4, 3.9], "r²SCAN+rVV10": [0.0, 1.3, -0.6, 1.7, 3.4], "optB88-vdW": [-0.17, 1.28, -0.3, 1.9, 3.5], "RPBE": [-0.14, 1.56, -3.3, -0.5, 1.5], "bonds_at_the_saddle": "C–O 1.73 Å", "log10_prefactor": 13.2}, {"step": "CH3C(O)CHCCH2* → CH3C(O)CHCCH2(g)", "times": "9/4", "rev-vdW-DF2": [3.72, 3.72, -19.8, -13.1, -8.3], "r²SCAN+rVV10": [3.95, 3.95, -22.3, -15.1, -10.0], "optB88-vdW": [3.85, 3.85, -21.2, -14.2, -9.3], "RPBE": [2.54, 2.54, -7.3, -2.7, 0.5], "log10_prefactor": 19.6}, {"step": "Cl* + H* → HCl(g)", "note": "No minimum was found for HCl*, whose pieces stand for it.", "rev-vdW-DF2": [2.94, 2.94, -15.9, -10.5, -6.7], "r²SCAN+rVV10": [3.12, 3.12, -17.9, -12.1, -8.1], "optB88-vdW": [3.08, 3.08, -17.5, -11.8, -7.8], "RPBE": [2.57, 2.57, -12.0, -7.2, -3.9], "log10_prefactor": 15.3}, {"step": "C* + O* → CO*", "times": "15/4", "rev-vdW-DF2": [0.41, 1.06, 1.9, 3.9, 5.2], "r²SCAN+rVV10": [0.43, 1.08, 1.7, 3.7, 5.0], "optB88-vdW": [0.49, 1.05, 2.0, 3.9, 5.3], "RPBE": [0.2, 0.97, 2.8, 4.6, 5.9], "bonds_at_the_saddle": "C–O 1.99 Å", "log10_prefactor": 13.2}, {"step": "CO* → CO(g)", "times": "15/4", "rev-vdW-DF2": [1.67, 1.67, -1.0, 1.9, 4.0], "r²SCAN+rVV10": [1.74, 1.74, -1.8, 1.3, 3.5], "optB88-vdW": [1.69, 1.69, -1.3, 1.8, 3.9], "RPBE": [1.16, 1.16, 4.4, 6.4, 7.8], "log10_prefactor": 16.6}, {"step": "2 H* → H2*", "times": "7/4", "values": "as above"}, {"step": "H2* → H2(g)", "times": "7/4", "values": "as above"}]}]}, "competing_reactions": {"fastest_steps_of_each_reactant_and_ligand": {"Sc(acac)3*": [{"step": "Sc(acac)3* → Sc(CH3C(O)CHC(CH2)O)(acac)2* + H*", "values": "as above"}, {"step": "Sc(acac)3* → Sc(acac)2* + acac*", "rev-vdW-DF2": [-0.85, 0.88, 4.7, 6.4, 7.5], "r²SCAN+rVV10": [-0.88, 1.04, 3.1, 5.0, 6.4], "optB88-vdW": [-0.78, 0.9, 4.6, 6.2, 7.4], "RPBE": [-0.73, 0.71, 6.6, 7.9, 8.8], "bonds_at_the_saddle": "Sc–O 3.80 Å", "log10_prefactor": 14.1}, {"step": "Sc(acac)3* + H* → Sc(acac)2* + Hacac*", "rev-vdW-DF2": [-0.1, -14.8, -9.9, -6.4], "r²SCAN+rVV10": [-0.08, 2.81, -16.6, -11.3, -7.6], "optB88-vdW": [0.04, 2.78, -16.3, -11.1, -7.4], "RPBE": [0.09, 2.8, -16.5, -11.3, -7.6], "bonds_at_the_saddle": "Sc–O 4.11 Å, O–H 1.32 Å", "log10_prefactor": 13.4}, {"step": "Sc(acac)3* → Sc(acac)3(g)", "rev-vdW-DF2": [5.42, 5.42, -36.0, -25.8, -18.7], "r²SCAN+rVV10": [5.61, 5.61, -38.0, -27.4, -20.1], "optB88-vdW": [5.84, 5.84, -40.5, -29.5, -21.8], "RPBE": [2.2, 2.2, -1.7, 2.5, 5.4], "log10_prefactor": 21.8}], "SiH3Cl*": [{"step": "SiH3Cl* → SiH3* + Cl*", "note": "Its lowest proposed path had no saddle. Any further barrier is the height of a pose on that path over the lowest one.", "rev-vdW-DF2": [-1.53, 0.0, 13.0, 13.1, 13.1], "r²SCAN+rVV10": [-1.62, 0.0, 13.0, 13.1, 13.1], "optB88-vdW": [-1.69, 0.0, 13.0, 13.1, 13.1], "RPBE": [-1.59, 0.0, 13.0, 13.1, 13.1], "log10_prefactor": 13.1}, {"step": "SiH3Cl* → SiH2Cl* + H*", "note": "Its top isn't a converged saddle, but is held where a learned potential's was.", "rev-vdW-DF2": [-0.59, 8.9, 9.6, 10.1], "r²SCAN+rVV10": [-0.54, 0.45, 8.4, 9.2, 9.7], "optB88-vdW": [-0.71, 0.4, 8.9, 9.5, 10.0], "RPBE": [-0.47, 0.49, 7.9, 8.8, 9.4], "log10_prefactor": 13.1}, {"step": "SiH3Cl* → SiH3Cl(g)", "rev-vdW-DF2": [1.24, 1.24, 2.7, 5.1, 6.7], "r²SCAN+rVV10": [1.3, 1.3, 2.1, 4.6, 6.3], "optB88-vdW": [1.2, 1.2, 3.2, 5.5, 7.0], "RPBE": [0.63, 0.63, 9.2, 10.4, 11.3], "log10_prefactor": 16.0}], "acac*": [{"step": "acac* → CH3C(O)CHC(CH2)O* + H*", "rev-vdW-DF2": [-0.48, 0.62, 7.4, 8.3, 9.0], "r²SCAN+rVV10": [-0.55, 0.7, 6.5, 7.6, 8.4], "optB88-vdW": [-0.56, 0.6, 7.6, 8.5, 9.1], "RPBE": [-0.55, 0.67, 6.8, 7.8, 8.6], "bonds_at_the_saddle": "C–H 1.61 Å", "log10_prefactor": 13.7}]}, "the_precursor_alone": {"about": "One dose and purge of the precursor on the clean face at 400 °C, in rev-vdW-DF2's simulation.", "gases_given_off_less_taken_up_per_nm2": {"H2(g)": 1.6, "Sc(acac)3(g)": -1.0}, "left_on_each_nm2": {"Sc(CH3C(O)CHC(CH2)O)(acac)*": 1.0, "CH2C(O)CHC(CH2)O*": 1.0}, "one_of_its_routes": "Sc(acac)3(g) → Sc(CH3C(O)CHC(CH2)O)(acac)* + CH2C(O)CHC(CH2)O* + 3/2 H2(g)", "steps": [{"step": "Sc(acac)3(g) → Sc(acac)3*", "values": "as above"}, {"step": "Sc(acac)3* → Sc(CH3C(O)CHC(CH2)O)(acac)2* + H*", "values": "as above"}, {"step": "Sc(CH3C(O)CHC(CH2)O)(acac)2* → Sc(acac)2* + CH3C(O)CHC(CH2)O*", "values": "as above"}, {"step": "Sc(acac)2* → Sc(CH3C(O)CHC(CH2)O)(acac)* + H*", "values": "as above"}, {"step": "CH3C(O)CHC(CH2)O* → CH2C(O)CHC(CH2)O* + H*", "values": "as above"}, {"step": "2 H* → H2*", "times": "3/2", "values": "as above"}, {"step": "H2* → H2(g)", "times": "3/2", "values": "as above"}]}, "by_thermodynamics": {"about": "Each reactant's most favourable overall reaction by itself or with the film, whatever its rate, among the calculated solids and this network's gases, by rev-vdW-DF2's free energy at 300 °C.", "Sc(acac)3": {"reaction": "27/2 ScSi(s) + Sc(acac)3(g) → 2 Sc2O3(s) + 21/2 ScH2(s) + 27/2 SiC(s) + 3/2 C(s)", "electronic energy, and free energy at 200, 300 and 400 °C with each gas at 1 bar, in eV": {"rev-vdW-DF2": [-24.9, -23.74, -23.03, -22.34], "r²SCAN+rVV10": [-27.72, -26.56, -25.86, -25.16], "optB88-vdW": [-27.28, -26.12, -25.41, -24.72], "RPBE": [-14.41, -13.25, -12.54, -11.85]}, "agreement": "The functionals agree on the sign at 300 °C, where they differ by up to 13.32 eV, or 61% of its mean size."}, "SiH3Cl": {"reaction": "1/3 ScSi(s) + SiH3Cl(g) → 1/3 ScCl3(s) + 4/3 Si(s) + 3/2 H2(g)", "electronic energy, and free energy at 200, 300 and 400 °C with each gas at 1 bar, in eV": {"rev-vdW-DF2": [-1.14, -1.25, -1.26, -1.28], "r²SCAN+rVV10": [-1.18, -1.29, -1.3, -1.32], "optB88-vdW": [-1.24, -1.34, -1.36, -1.38], "RPBE": [-0.63, -0.74, -0.75, -0.77]}, "agreement": "The functionals agree on the sign at 300 °C, where they differ by up to 0.61 eV, or 52% of its mean size."}}, "decomposition_in_the_gas": {"method": "Single points in Gaussian bases in our DFT code, on PBE0-D3(BJ) structures, for the single steps that a search with the learned potential OrbMol-v2 found likeliest. Saddles have transition-state theory's rates, and bonds that break without one a ceiling, from rejoining at every collision. The rates are for 10 Pa of the vapour in 100 Pa of N2, and are forward ones alone, so less is lost where the products rejoin. Surfaces, chains and routes of several steps aren't counted, and can be far faster. Against 5 measured rates of silanes' and aluminium alkyls' eliminations at high pressure, the rates were off by a mean factor of 18.1 in ωB97M-V, 19.8 in PBE0-D3(BJ) and 86.0 in r²SCAN-D4. As free-energy barriers, in ωB97M-V, 8 differences between them of over 0.2 eV (0.68 on average) were 29% off, and 100% had the right sign. So ωB97M-V missed our pass mark (tenfold, with differences under 50% off and 85% right in sign). No transition metal's rate was checked, nor the slowing at low pressure. These rates aren't in the simulation.", "Sc(acac)3": {"fastest_at_400_°C": "Sc(acac)3 → Sc(CH3C(O)CHC(CH2)O)(acac) + Hacac", "log10 of a ceiling on the calculated channels' forward rate per second at 200, 300 and 400 °C": {"ωB97M-V": [-12.7, -7.0, -3.0], "PBE0-D3(BJ)": [-10.7, -5.3, -1.6], "r²SCAN-D4": [-11.4, -6.0, -2.1], "ωB97M(2)": [-13.0, -7.3, -3.2]}}, "SiH3Cl": {"fastest_at_400_°C": "SiH3Cl → SiHCl + H2", "log10 of the calculated channels' forward rate per second at 200, 300 and 400 °C": {"ωB97M-V": [-16.1, -11.2, -7.7], "PBE0-D3(BJ)": [-14.9, -10.2, -6.9], "r²SCAN-D4": [-14.4, -9.8, -6.6], "ωB97M(2)": [-17.2, -12.1, -8.5], "CCSD(T)": [-16.5, -11.5, -8.0]}}}}, "simulated_growth": {"about": "Simulated every 25 °C. Growth is the metal's atoms a nm² in the last cycle, and counts from 0.15. It's unlimited, as in chemical vapour deposition, if it's over 30 or if a dose of the precursor by itself still deposits over a quarter as much after 200 to 1,900 s of it, on the shared steps, which lack any traps or routes that this cycle's add. That deposit may then still be changing, by tenfold or more. What one reactant deposits otherwise is named at about that share, and etching is a net loss of the metal. Such rates assume an endless supply of gas. Self-limited growth needn't be saturated, since the cycle may clear the residues that stop a reactant by itself. A window is where growth is self-limited, the metal's share of the deposit is within 9 at.% of the film's, the precursor doesn't go on depositing with its residues, and no foreign solid is named. One is named only if it's favoured at the end of every dose (in unlimited growth, of the precursor's), among the elements and the incomplete set of compounds, nearly all binary, that were calculated. The face also has to hold over one atom a nm² of each of its foreign elements, even if only in whole ligands, so a solid may be favoured within a window too. Of several, the one that gains most for each of its atoms is named, though another may be more stable. Where the cycles swing, and no solid passes that test in all of them, one that passes it in over half of them is named. All four functionals put every checked deposition from a halide, a carbonyl or RuO4 too far uphill, by about half of its enthalpy's mean size, so a lack of growth, or etching, may be false even where they agree.", "doubt": "As the precursor lands, a ligand already lets go of much of its hold on the metal, so its binding includes that, and its first barriers aren't those of the whole molecule. Whether a search finds such a form is partly chance, and can make similar precursors' binding differ by over 2 eV. The precursor's carbon has no sink in the model's main runs, so any that stays shuts the face, and limits the growth by assumption. A lack of deposition by the precursor alone, or a window's upper end, is therefore no sign that it's stable. In the other limit, if its carbon can also become graphite with no barrier, which may be too easy, the precursor alone still stops up to 650 °C in rev-vdW-DF2. Other residues, or fragments that don't reach bare C, can still shut the face, so that is no sign of stability either.", "rev-vdW-DF2": {"outcomes": {"50 to 275 °C": "no growth of ScSi, with solid SiC favoured", "300 to 350 °C": "no growth of ScSi, with solid C favoured", "375 to 650 °C": "no growth of ScSi, with solid SiC favoured"}, "°C": [100, 150, 200, 250, 300, 350, 400], "Sc in a cycle": [0, 0, 0, 0, 0, 0, 0], "Si in a cycle": [0, 0, 0, 0, 0, 0, 0], "Sc from the precursor alone, with no sink for its carbon": [0, 0, 0, 0, 0, 0, 0], "Sc from the precursor alone, if its residues can form solids, and its carbon graphite, with no barrier": [0, 0, 0, 0, 0, 0, 0], "C left in broken ligands by its first dose": [10, 10, 10, 10, 10, 10, 10], "at_400_°C_where_the_cycles_give_no_growth": {"left_on_each_nm2": {"Si*": 19, "O*": 1.1, "Sc(CH3C(O)CHC(CH2)O)(acac)*": 1.0, "CCCC*": 1.0}, "most_limiting_step": "Sc(CH3C(O)CHC(CH2)O)* → Sc* + CH3C(O)CHC(CH2)O*, in the dose and purge of SiH3Cl. Its barrier on the bare face is 1.90 eV. Made ten times faster both ways, it raises the growth a few cycles later from 0.00036 to 0.00098, the most of 24 tried that pile up no residue. Over the last 20 of 200 more cycles the mean growth is 0.00095 with that haste, and 0.00043 without. It makes a bare adatom, which real growth may not need."}}, "r²SCAN+rVV10": {"outcomes": {"50 °C": "no growth of ScSi, with solid Sc2O3 favoured", "75 to 650 °C": "no growth of ScSi, with solid SiC favoured"}, "°C": [100, 150, 200, 250, 300, 350, 400], "Sc in a cycle": [0, 0, 0, 0, 0, 0, 0], "Si in a cycle": [0, 0, 0, 0, 0, 0, 0], "Sc from the precursor alone, with no sink for its carbon": [0, 0, 0, 0, 0, 0, 0], "Sc from the precursor alone, if its residues can form solids, and its carbon graphite, with no barrier": [0, 0, 0, 0, 0, 0, 0], "C left in broken ligands by its first dose": [10, 10, 10, 10, 10, 10, 10], "at_400_°C_where_the_cycles_give_no_growth": {"left_on_each_nm2": {"Si*": 18, "Sc(CH3C(O)CHC(CH2)O)(acac)*": 1.0, "CH2C(O)CHC(CH2)O*": 0.95, "O*": 0.11}}}, "optB88-vdW": {"outcomes": {"50 °C": "no growth of ScSi, with solid ScCl3 favoured", "75 to 275 °C": "no growth of ScSi, with solid SiC favoured", "300 to 325 °C": "no growth of ScSi, with solid C favoured", "350 to 650 °C": "no growth of ScSi, with solid SiC favoured"}, "°C": [100, 150, 200, 250, 300, 350, 400], "Sc in a cycle": [0, 0, 0, 0, 0, 0, 0], "Si in a cycle": [0, 0, 0, 0, 0, 0, 0], "Sc from the precursor alone, with no sink for its carbon": [0, 0, 0, 0, 0, 0, 0], "Sc from the precursor alone, if its residues can form solids, and its carbon graphite, with no barrier": [0, 0, 0, 0, 0, 0, 0], "still_changing_in_the_last_cycle": "450 °C", "C left in broken ligands by its first dose": [10, 10, 10, 10, 10, 10, 10], "at_400_°C_where_the_cycles_give_no_growth": {"left_on_each_nm2": {"Si*": 18, "Sc(CH3C(O)CHC(CH2)O)(acac)*": 1.0, "O*": 0.74, "CCCC*": 0.72}, "most_limiting_step": "2 H* → H2*, in the dose and purge of SiH3Cl. Its barrier on the bare face is 1.19 eV. Made ten times faster both ways, it raises the growth a few cycles later from 3.4e-08 to 2.9e-07, the most of 39 tried that pile up no residue. Over the last 20 of 200 more cycles the mean growth is 9.4e-07 with that haste, and 1.5e-07 without."}}, "RPBE": {"outcomes": {"50 °C": "no growth of ScSi", "75 to 250 °C": "no growth of ScSi, with solid SiC favoured", "275 to 325 °C": "no growth of ScSi, with solid C favoured", "350 to 650 °C": "no growth of ScSi, with solid SiC favoured"}, "°C": [100, 150, 200, 250, 300, 350, 400], "Sc in a cycle": [0, 0, 0, 0, 0, 0, 0], "Si in a cycle": [0, 0, 0, 0, 0, 0, 0], "Sc from the precursor alone, with no sink for its carbon": [0, 0, 0, 0, 0, 0, 0], "Sc from the precursor alone, if its residues can form solids, and its carbon graphite, with no barrier": [0, 0, 0, 0, 0, 0, 0], "still_changing_in_the_last_cycle": "550 °C", "C left in broken ligands by its first dose": [10, 10, 10, 10, 10, 9.9, 9.3], "at_400_°C_where_the_cycles_give_no_growth": {"left_on_each_nm2": {"Si*": 16, "O*": 1.1, "Sc(CH3C(O)CHC(CH2)O)(acac)*": 1.0, "CCCC*": 0.93}, "most_limiting_step": "Sc(CH3C(O)CHC(CH2)O)(acac)* → Sc(acac)* + CH3C(O)CHC(CH2)O*, in the dose and purge of SiH3Cl. Its barrier on the bare face is 2.55 eV. Made ten times faster both ways, it raises the growth a few cycles later from 1.3e-05 to 0.00013, the most of 1 tried that pile up no residue. Over the last 20 of 200 more cycles the mean growth is 0.00013 with that haste, and 1.3e-05 without."}}, "rev-vdW-DF2, if every adsorbate crowds every other": {"50 to 75 °C": "no growth of ScSi, with solid Sc2O3 favoured", "100 to 125 °C": "no growth of ScSi, with solid SiC favoured", "150 °C": "no growth of ScSi, with solid ScCl3 favoured", "175 to 250 °C": "no growth of ScSi", "275 to 350 °C": "no growth of ScSi, with solid SiC favoured", "375 °C": "no growth of ScSi, with solid SiO2 favoured", "400 to 475 °C": "no growth of ScSi, with solid Sc2O3 favoured", "500 to 525 °C": "no growth of ScSi, with solid SiC favoured", "550 to 600 °C": "no growth of ScSi, with solid SiO2 favoured", "625 to 650 °C": "no growth of ScSi"}, "rev-vdW-DF2, if a metal atom can join or leave the film with one halogen, as at a kink": {"50 to 275 °C": "no growth of ScSi, with solid SiC favoured", "300 to 350 °C": "no growth of ScSi, with solid C favoured", "375 to 650 °C": "no growth of ScSi, with solid SiC favoured"}}, "one_simulated_cycle": {"about": "Cycle 100 of rev-vdW-DF2's simulation at 400 °C, on each nm². Only the largest amounts are given.", "doses": [{"dose": "Sc(acac)3", "gases_given_off_less_taken_up": {}, "left_after_its_purge": {"Si*": 19, "O*": 1.1, "Sc(CH3C(O)CHC(CH2)O)(acac)*": 1.0, "CCCC*": 1.0}, "change_in_solids": {}}, {"dose": "SiH3Cl", "gases_given_off_less_taken_up": {}, "left_after_its_purge": {"Si*": 19, "O*": 1.1, "Sc(CH3C(O)CHC(CH2)O)(acac)*": 1.0, "CCCC*": 1.0}, "change_in_solids": {}}]}, "simulated_window_up_to_400_°C": {"rev-vdW-DF2": "none", "r²SCAN+rVV10": "none", "optB88-vdW": "none", "RPBE": "none", "agreement": "No functional has one.", "rev-vdW-DF2, if every adsorbate crowds every other": "none", "rev-vdW-DF2, if the steps whose tops weren't found have no barrier": "none", "rev-vdW-DF2, if a metal atom can join or leave the film with one halogen, as at a kink": "none"}}